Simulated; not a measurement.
{"formula": "Bi2O2Se", "space_group": "C2/c", "property": "point defect", "of": {"defect": "Ni on Bi's site"}, "method": {"name": "r²SCAN+rVV10 supercell at one k-point, searched from several starting structures in PBEsol, corrected for its size, and set against HSE06's band edges", "program": "VASP 6.6.1, with our DFT code for the band edges and the permittivity, and pydefect 0.10.1 for the correction", "known_error": "Twenty-nine levels of Ti to Cu, nearly all in tetrahedral semiconductors, were 0.2 eV from measured ones on average, but both in gaps of over 3.5 eV were 0.8 too high; formation energies were 0.5 eV off for Schottky and Frenkel pairs, nearly all in halides, and a like calculation of neutral oxygen vacancies was 0.8 eV off."}, "notes": ["Charges from +3 to −3 were calculated, in a supercell of 50 atoms whose images lie 9.7 Å apart. There, at one mean-value k-point, away from Γ, VASP relaxed 38 defect structures with PBEsol, and then, with r²SCAN+rVV10, the best at each charge that the defect held. A relaxation stops, often at its first step in the second functional, once it is predicted to gain under 4 meV more in the first or 8 meV in the second, and that gain is counted. One that runs out of steps may have up to 50 meV left. The size correction (after Kumagai and Oba) uses a static permittivity of 26 to 99 by axis.", "Only the nearest neighbours are listed, so longer bonds may be left out.", "The remaining notes are on the crystal's structure and ground state.", "Without spin–orbit coupling, the gap in r²SCAN+rVV10 of a compound of Pb, Bi or Po can be far wider than the real one, as it is in PbTe and Bi₂Te₃.", "With spin–orbit coupling a gap in r²SCAN+rVV10 is usually too narrow, so it needn't be nearer the real one than the gap without."], "caution": "Some of these results are doubtful; see the notes after them.", "structure": {"cell": {"a": 9.985, "b": 6.789, "c": 6.963, "beta": 123.51}, "sites": [["Bi", "8f", 0.1355, 0.1845, 0.1679], ["O", "8f", 0.1146, 0.0965, 0.4808], ["Se", "4e", 0, 0.576, 0.25]], "relaxed_in": "r²SCAN+rVV10", "starting_structure": "a calculated one from the Alexandria database"}, "values": {"stable_charges": null, "transition_levels": null, "formation_energy_with_fermi_level_at_valence_band_top_eV": null, "formation_energy_with_fermi_level_in_mid_gap_eV": null}, "ground_state": {"method": "r²SCAN+rVV10", "program": "our DFT code", "energy_above_hull_meV_per_atom": 127, "magnetic_order": "none"}, "notes_on_the_results": {"notes": ["The band edges are HSE06's, by our DFT code, 1.6 eV apart. Aligned by the mean electrostatic potential, HSE06's valence-band top lies 0.26 eV below r²SCAN+rVV10's, and its conduction-band bottom 0.09 eV above r²SCAN+rVV10's, whose gap is 1.26 eV with the supercell's settings. These values leave out spin–orbit coupling, which narrows the ground state's gap by 0.18 eV. Unless it is said below, a deep level stays put while those edges move, so its depth changes by that edge's shift.", "The defect's levels aren't settled, since at a charge of +3 the whole cell rearranged. Started from the same rearrangement, the perfect supercell gains nothing that matters in PBEsol, so the rearrangement is the defect's own, and reaches too far for this cell.", "The study goes on without counting those runs of the defect, so none of the numbers below is settled. As the Fermi level rises through the gap, the defect's charge goes from +2 to +1, then −1. (+2/+1) lies 0.15 eV above the valence-band top and 1.46 eV below the conduction-band bottom. (+1/−1) lies 0.79 eV above the valence-band top and 0.82 eV below the conduction-band bottom. It takes more than one electron at once (negative U), and there the charge 0 lies 0.20 eV higher.", "At a charge of −1, with two unpaired electrons and 80% of the atoms' spin on one Ni, it has 3 O at 1.98 to 2.25 Å and 2 Se at 2.52 to 2.56 Å, where Bi had 4 O at 2.19 to 2.77 Å and 2 Se at 2.93 to 3.17 Å (of which 1 O is now 2.95 Å away), and lies 0.6 Å off the site. At a charge of +1, it has 3 O at 1.86 to 1.94 Å and 2 Se at 2.27 to 3.02 Å, where Bi had 4 O at 2.19 to 2.77 Å and 2 Se at 2.93 to 3.17 Å (of which 1 O is now 3.37 Å away), and lies 0.9 Å off the site, and one Se atom has moved 1.4 Å towards the defect's site, and two Se have formed a bond of 2.39 Å. At a charge of +2, with one unpaired electron and 74% of the atoms' spin on one Ni, it has 3 O at 1.95 to 1.99 Å and 2 Se at 2.40 Å, where Bi had 4 O at 2.19 to 2.77 Å and 2 Se at 2.93 to 3.17 Å (of which 1 O is now 3.36 Å away), and lies 0.5 Å off the site, and one Se atom has moved 1.4 Å towards the defect's site, and two Se have formed a bond of 2.64 Å.", "Formation energy, not settled: 1.59 eV with the Fermi level in mid-gap (0.67 eV at the valence-band top and 0.78 eV at the conduction-band bottom), under the conditions of growth that favour the defect most, with chemical potentials, counted from the elements at 0 K, of −0.81 eV for Ni and −0.94 eV for Bi, in equilibrium with solid Bi₂OSe₂ from the Materials Project, solid NiO from the Materials Project and solid NiSe₂ from the Materials Project. These energies put the crystal 56 meV per atom above its competing phases of other formulas, so it is taken as level with them, which narrows the chemical potentials' range or fixes them.", "At a charge of 0 the defect can capture a hole from the valence-band top, which frees 0.99 eV. Its luminescence isn't settled, since its levels aren't, so these numbers are only for information. The atoms then move, by 20.9 amu^½ Å in mass-weighted distance, and give 0.91 eV to phonons, so the emission peaks at 0.08 eV. Of that relaxation, 0.13 eV is the correction for the cell's size, mostly for the ions' polarisation beyond it. The motion and its forces are only those within the cell. By the forces that set off that motion, the phonons' mean energy is 16 meV, and so the Huang–Rhys factor is 58. That makes the band 0.28 eV wide at half its height in the cold, and 0.52 eV at 300 K. The two states' parabolas cross 0.00 eV up, which is the classical barrier to capture without light. Any error in HSE06's gap passes into these energies. This capture is at the level (+1/0), 0.99 eV above the valence-band top and 0.62 eV below the conduction-band bottom. That isn't among the levels above, since the state at a charge of 0 misses being stable by 0.20 eV where it comes nearest. In that state, with one unpaired electron and 73% of the atoms' spin on one Ni, it has 3 O at 1.87 to 2.02 Å and 2 Se at 2.38 to 2.55 Å, where Bi had 4 O at 2.19 to 2.77 Å and 2 Se at 2.93 to 3.17 Å (of which 1 O is now 3.10 Å away), and lies 0.7 Å off the site, and one O atom has moved 0.8 Å towards the defect's site.", "At a charge of +3, +2 and +1 at least one starting structure didn't settle, or rearranged the whole cell, and is left out. Where Ni has a partly filled d or f shell, its levels are less sure, since r²SCAN misplaces such a shell. The spin isn't settled, since with three unpaired electrons the charge of +2 lies only about 0.10 eV higher than with one. That near the valence-band top, and at so high a charge, (+2/+1) may not lie in the gap at all, given the error of the correction for the cell's size.", "These further numbers aren't settled. Another state at a charge of +3 isn't counted, since the whole cell rearranged. If it is counted, then by r²SCAN+rVV10's own states, at +3, +2, +1, 0, −1, −2 and −3, (+3/+1) lies 0.20 eV above the valence-band top.", "The remaining notes are on the crystal's structure and ground state.", "The crystal lies 127 meV per atom above another structure of this formula, one from the Materials Project in space group I4/mmm."]}, "run_times": {"this_property": ["Our DFT code, r²SCAN single point, 2 runs (10 atoms): 6 s (48 k-points) and 16 s (6×6×6 k-mesh) on 4 vCPUs (AMD EPYC).", "Our DFT code, r²SCAN single point with band energies, 3 runs (10 atoms, 48 k-points): from 7 s (bands at 48 k-points) to 12 s (bands at 98 k-points) on 4 vCPUs (AMD EPYC), summing to 26 s.", "Our DFT code, HSE06 single point with band energies (10 atoms, 80 k-points, bands at 8 k-points): 2.4 min on 16 vCPUs (AMD EPYC).", "Our DFT code, r²SCAN single point with band energies (10 atoms, 100 k-points, bands at 4 k-points): 19 s on 4 vCPUs (AMD EPYC).", "Our DFT code, r²SCAN DFPT Γ-point phonons, permittivity and Born charges with their ground state (10 atoms, 80 k-points, further k-points of its own for the field's response): 72 s on 16 vCPUs (AMD EPYC).", "pydefect, finite-size charge corrections, 46 runs: 2 to 4 s each on 4 vCPUs, summing to 2.0 min.", "Its runs, timed or not, include those on the perfect crystal, and any on an element, but not those behind its hull of competing phases."]}}